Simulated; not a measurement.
{"formula": "LuAlB4", "space_group": "Cmmm", "property": "orbital make-up of the electronic states", "method": {"name": "r²SCAN, with Löwdin's projections of the states", "program": "our DFT code", "known_error": "In our tests on 61 crystals, our DFT code and VASP agreed within 0.05 eV on a centre and 1 point on a share nine times in ten, but another choice of orbitals often changes a share by 10 to 60% of itself, and typically moves a centre by 0.1 eV, or by 0.3 for an early metal's d and 0.7 for a metal's p."}, "notes": ["Our DFT code projects the states on free atoms' orbitals, made orthogonal by Löwdin's method, and our own script averages over energy, so counts and shares are approximate.", "A shell's centre is the mean energy of the middle 80% of its filled states, over all its element's atoms, and its marks are the means around their 10% and 90% points. Its count includes its share of the bonds, so a formally empty shell has one too.", "Energies are from the Fermi level, and states are counted down to −12 eV, or −17 for Lu 5d, Al 3p and B 2p. A shell may have gaps between its marks, so its centre is a mean and needn't be a level. Weight in a distant band can pull a mark far out, and the centre too.", "Densities of states are of both spins, and are converged to about 5%, except beside narrow peaks and in dips. Those at the Fermi level are averaged over about 0.1 eV, so beside a steep edge they take in its tail.", "The rest of the states lies in shells that aren't named, such as most elements' outer s, or in no orbital, as between the atoms. Most metals' empty p shells aren't projected on, so their neighbours' counts and shares take in part of that weight.", "The d shell of Lu is wide enough to take in part of the neighbours' states, so its weight in the filled states and at the Fermi level can be too high.", "r²SCAN puts Lu's filled 4f levels too high, so their centre is too shallow.", "These states are calculated without spin–orbit coupling, which would split Lu 4f."], "values": {"filled_shells": {"Lu 5d": {"electrons_per_atom": 2.2, "centre_eV": -4.72, "lower_mark_eV": -10.6, "upper_mark_eV": -0.9}, "Lu 4f": {"electrons_per_atom": 14.0, "centre_eV": -4.96, "lower_mark_eV": -5.1, "upper_mark_eV": -4.8}, "Al 3p": {"electrons_per_atom": 1.5, "centre_eV": -7.21, "lower_mark_eV": -13.2, "upper_mark_eV": -2.6}, "B 2p": {"electrons_per_atom": 2.6, "centre_eV": -5.12, "lower_mark_eV": -10.2, "upper_mark_eV": -1.9}}, "states_at_the_fermi_level_per_eV_per_atom": 0.11, "mean_states_per_eV_per_atom_in_ranges_from_the_fermi_level": {"−1.5 to 0 eV": 0.13, "−0.3 to 0 eV": 0.11, "0 to 0.3 eV": 0.11, "0 to 1.5 eV": 0.17}, "shares_at_the_fermi_level_percent": {"B 2p": 45, "Lu 5d": 38, "Al 3p": 5, "Lu 4f": 1, "the rest": 11}, "states_at_the_fermi_level_per_eV_per_atom_of_its_element": {"Lu 5d": 0.26, "Lu 4f": 0.004, "Al 3p": 0.036, "B 2p": 0.074}}, "structure": {"cell": {"a": 7.262, "b": 9.248, "c": 3.49}, "sites": [["Lu", "4i", 0, 0.1998, 0], ["Al", "4g", 0.3198, 0, 0], ["B", "4h", 0.1209, 0, 0.5], ["B", "4j", 0, 0.4071, 0.5], ["B", "8q", 0.223, 0.3401, 0.5]], "relaxed_in": "r²SCAN", "starting_structure": "a measured one from the Crystallography Open Database"}, "ground_state": {"method": "r²SCAN", "program": "our DFT code", "energy_above_hull_meV_per_atom": 0, "magnetic_order": "none"}, "notes_on_the_results": {"notes": ["Within 1.5 eV of the Fermi level the density of states, per eV and atom and averaged over about 0.1 eV, is highest (0.24) at +1.15 eV. Within 1.5 eV of the Fermi level it is lowest (0.10) at −0.05 eV."]}, "run_times": {"this_property": ["Our DFT code, r²SCAN single point with density of states (12 atoms, 360 k-points, 2,736-point k-mesh for the density of states): 21 s on 16 vCPUs (AMD EPYC)."]}}